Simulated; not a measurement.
{"formula": "YSi2", "space_group": "P6/mmm", "property": "relaxed structure and ground state", "method": {"name": "PBEsol", "program": "dft", "in_general": "The crystal is relaxed with density functional theory in a plane-wave PAW code, using PBEsol, a GGA functional, with spin. DFT starts from a learned potential's guess (PET-MAD or PET-OMat) where that lies near the starting structure, and from the starting structure too where the guess goes far. A few collinear magnetic orders are tried wherever a moment survives, and the relaxation keeps the starting symmetry unless such an order lowers it. All this is at 0 K, for perfectly ordered crystals, without zero-point energy, spin–orbit coupling, a Hubbard U or long-range dispersion forces.", "caveats": ["The real crystal lacks some of its Si. This is the ideal structure, with none missing."]}, "values": {"volume_Å3_per_atom": 18.58, "density_g_per_cm3": 4.32, "formation_energy_eV_per_atom": -0.618, "band_gap_eV": 0.0, "magnetic_order": "none"}, "structure": {"cell": {"a": 4.067, "c": 3.892}, "sites": [["Y", "1a", 0, 0, 0], ["Si", "2d", "1/3", "2/3", 0.5]], "relaxed_in": "PBEsol", "starting_structure": "a calculated one from the Materials Project", "before_relaxation": {"space_group": "P6/mmm", "cell": {"a": 4.075, "c": 3.99}, "sites": [["Y", "1a", 0, 0, 0], ["Si", "2d", "1/3", "2/3", 0.5]]}}, "notes_on_the_results": {"notes": ["Relaxed YSi₂: space group P6/mmm, 3 atoms in the primitive cell, 18.58 Å³ per atom, 4.32 g/cm³", "Neighbours: Y has 12 Si at 3.05 Å. Si has 3 Si at 2.35 Å and 6 Y at 3.05 Å. The shortest Y–Y distance is 3.89 Å.", "Formation energy: −0.618 eV per atom, from hcp Y (space group P6_3/mmc) and Si (space group Fd-3m).", "Magnetism: no moments. No lower state came from starting with parallel or opposed spins.", "Band gap (PBEsol): none, so it is a metal. The density of states at the Fermi level, averaged over about 0.1 eV, is 0.67 per eV per atom."]}, "run_times": {"this_calculation": ["PBEsol single point, 11 runs: from 2 s (3 atoms, 810 k-points, light settings) to 4 s (6 atoms, 450 k-points, spin-polarised, light settings) on 4 vCPUs (AMD EPYC), summing to 34 s.", "PBEsol relaxation, 2 runs (3 atoms): 5 s (810 k-points, 5 steps) and 9 s (4,352 k-points, 6 steps) on 4 vCPUs (AMD EPYC).", "PBEsol single point with band energies (3 atoms, 10×10×10 k-mesh, bands at 288 k-points): 3 s on 4 vCPUs (AMD EPYC).", "Together these used 3.4 vCPU-minutes."]}}